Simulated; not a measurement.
{"formula": "MgZn2Fe3O8", "space_group": "R-3m", "property": "relaxed structure and formation energy", "method": {"name": "r²SCAN+U (U = 2.5 eV on Fe)", "program": "dft", "known_error": "On oxides and halides with a U in our tests, it missed measured formation enthalpies by 0.03 eV per atom and volumes by 1% on average. Its competing phases and elements may have used any of our builds. Put on one zero, their energies agreed within 0.13 meV per atom in nine of ten, but about one magnetic run in fifty ended in another state."}, "notes": ["A learned potential took the relaxation's first steps, and DFT finished it. No distortion of lower symmetry was looked for, except any that an order of spins or orbitals brings, so the crystal may be unstable against one.", "The hull is built from a list of measured and predicted phases of these elements, in the same method. Most of those were relaxed by a learned potential and then loosely by DFT, which in a few left the potential's cell as it was.", "The energies of the metals with a U, and of O₂, F₂ and Cl₂, each have a shift that is fitted to measured formation enthalpies.", "The states at the Fermi level are averaged over about 0.1 eV.", "A label such as O1 counts that element's sites, in the structure's order.", "The formation energy is relative to hcp Mg, hcp Zn, Fe's fitted energy and O₂'s fitted energy.", "Our list of phases has no other structure of this formula, so none was compared.", "r²SCAN+U can choose the wrong magnetic order, or give one to a crystal that really has none."], "caution": "Some of these results are doubtful; see the notes after them.", "structure": {"cell": {"a": 5.941, "c": 14.58}, "sites": [["Mg", "3a", 0, 0, 0], ["Zn", "6c", 0, 0, 0.3797], ["Fe", "9d", 0.5, 0, 0.5], ["O", "6c", 0, 0, 0.2429], ["O", "18h", 0.1534, 0.8466, 0.0907]], "relaxed_in": "r²SCAN+U (U = 2.5 eV on Fe)", "before_relaxation": {"source": "a guess, made by putting other elements into another crystal's structure, and relaxing or resizing it with learned potentials", "space_group": "R-3m", "cell": {"a": 5.909, "c": 14.524}, "sites": [["Mg", "3a", 0, 0, 0], ["Zn", "6c", 0, 0, 0.3796], ["Fe", "9d", 0.5, 0, 0.5], ["O", "6c", 0, 0, 0.2435], ["O", "18h", 0.1529, 0.8471, 0.0918]]}}, "values": {"formation_energy_eV_per_atom": -1.822, "energy_above_hull_meV_per_atom": 26, "band_gap_eV": 0.0, "states_at_fermi_level_per_eV_per_atom": 0.43, "unenhanced_sommerfeld_coefficient_mJ_per_K2_per_mol_of_atoms": 1.01, "density_g_per_cm3": 5.04, "volume_Å3_per_atom": 10.61, "magnetic_order": "antiferromagnetic", "kind_of_order_is_decided_in_this_method": true, "net_moment_μB_per_formula_unit": 0.0, "dimensions_of_bonding": 3, "is_polar": false, "nearest_neighbours_Å": {"Zn–O": 1.96, "Fe–O": 1.99, "Mg–O": 2.06}, "neighbours": {"Mg": "6 O at 2.06 Å [MgO₆ octahedron, angles 83 to 97°]", "Zn": "4 O (3 at 1.96 and 1 at 1.99 Å) [ZnO₄ tetrahedron]", "Fe": "6 O (4 at 1.99 and 2 at 2.04 Å) [FeO₆ octahedron, angles 85 to 95°]", "O1": "1 Zn at 1.99 Å and 3 Fe at 2.04 Å", "O2": "1 Zn at 1.96 Å, 2 Fe at 1.99 Å and 1 Mg at 2.06 Å"}, "shortest_distances_of_other_pairs_Å": {"Fe–Fe": 2.97, "Mg–Fe": 2.97, "Zn–Fe": 3.45, "Mg–Zn": 3.5, "Zn–Zn": 3.51}, "lowest_mixture_of_other_formulas": [{"formula": "MgFe2O4", "space_group": "P4_122", "share_of_atoms": 0.5, "formation_energy_eV_per_atom": -2.111, "structure_is_from": "the Materials Project"}, {"formula": "ZnFe2O4", "space_group": "Fd-3m", "share_of_atoms": 0.25, "formation_energy_eV_per_atom": -1.705, "structure_is_from": "the Materials Project"}, {"formula": "ZnO", "space_group": "P6_3mc", "share_of_atoms": 0.214, "formation_energy_eV_per_atom": -1.71, "structure_is_from": "the Materials Project"}, {"formula": "O2", "share_of_atoms": 0.036}], "energy_above_that_mixture_meV_per_atom": 26}, "notes_on_the_results": {"notes": ["Through its 6 O, Mg shares edges with 6 Fe, and corners with 6 Zn. Through its 4 O, Zn shares corners with 3 Mg and 9 Fe. Through its 6 O, Fe shares edges with 2 Mg and 4 Fe, and corners with 6 Zn.", "The relaxed crystal is itself among the listed phases, one built by analogy with a form of MgZn₂V₃O₈.", "Occupations of the d shells' natural orbitals, out of 1 for each spin, with U = 2.5 eV on Fe: Fe, majority 1.00 × 3, 0.98, 0.95 and minority 0.29, 0.28, 0.10, 0.08 × 2.", "The electrons with a U may settle in several states, and this is the lowest that a search found in this cell.", "Its Fermi level lies about 0.2 eV below a gap of about 1.5 eV, with 2 holes between them for every 28 atoms.", "The crystal comes out as a metal with its U, which suits insulators: a U favours moments, and an order of charges or orbitals that would open a gap can be missed."]}, "run_times": {"relaxation_and_ground_state": ["The learned potential PET-OMat, first guess at the structure, which DFT may not use (14 atoms): 9 s on 4 vCPUs (AMD EPYC).", "r²SCAN+U single point, 15 runs: from 10 s (14 atoms, 6×6×6 k-mesh, light settings) to 63 s (14 atoms, 4×4×4 k-mesh, spin-polarised) on 4 vCPUs (AMD EPYC), summing to 5.6 min.", "r²SCAN+U single point, 11 runs (spin-polarised): from 9 s (14 atoms, 6×6×6 k-mesh, light settings) to 78 s (28 atoms, 392 k-points) on 16 vCPUs (AMD EPYC), summing to 4.3 min.", "r²SCAN+U search for the lowest filling of the orbitals, 4 runs (16 k-points, spin-polarised, light settings): from 10 s to 2.7 min (both of those: 14 atoms) on 4 vCPUs (AMD EPYC), summing to 3.6 min.", "r²SCAN+U relaxation, 6 runs (spin-polarised): from 22 s (14 atoms, 5×5×5 k-mesh, 7 steps) to 3.6 min (14 atoms, 300 k-points, 11 steps) on 16 vCPUs, summing to 7.0 min.", "r²SCAN+U single point, 2 runs (14 atoms, 4×4×4 k-mesh, spin-polarised): 1.8 to 1.9 min each on 4 vCPUs (AMD EPYC).", "r²SCAN+U single point with band energies (28 atoms, 392 k-points, bands at 98 k-points, spin-polarised): 43 s on 16 vCPUs (AMD EPYC).", "Together these used 4.1 vCPU-hours."]}}